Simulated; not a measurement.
{"formula": "Tb2CoGa8", "space_group": "P4/mmm", "property": "surface energy and work function", "of": {"face": "(0 0 1)", "terminations": ["TbGa, with 2 Ga at 2.08 Å beneath it as cut", "2 Ga, with TbGa at 2.16 Å beneath it as cut"]}, "method": {"name": "r²SCAN on a slab", "program": "our DFT code", "known_error": "In our r²SCAN tests, work functions were 0.2 eV too low on average and up to 0.7 (37 faces of 16 crystals), and five elements' mean surface energies within 21% of measurement; compounds' are untested."}, "notes": ["The surface stress is rough: in our test on one face of a metal, it went from 0.8 to 1.9 N/m with the mesh and the thickness.", "The cut breaks 22.6 Ga–Ga (3.03 Å) and 22.6 Tb–Ga (3.00 Å) bonds per nm², for the two new faces together.", "The slab's two sides differ, so its energy and stress are their means, and any pair of numbers is in the order of the terminations.", "The slab is bare and stoichiometric. A learned potential (PET-OMat) chose its cut and starting positions, from which r²SCAN relaxed it, with its middle held. A reconstruction may have been missed, and no other thickness was tried.", "The remaining notes are on the crystal's structure and ground state.", "Tb is calculated as trivalent, with its 4f electrons held in the core, so their moment and levels are left out. Its PAW file is pslibrary's, regenerated with an added f projector that was set by agreement with VASP.", "r²SCAN puts the magnetic metals Cr, Fe and Co too low in energy beside many of their compounds, so one that has been made can seem unstable, most of all where that element is among its competing phases."], "structure": {"cell": {"a": 4.206, "c": 11.027}, "sites": [["Tb", "2g", 0, 0, 0.3055], ["Co", "1a", 0, 0, 0], ["Ga", "2e", 0, 0.5, 0.5], ["Ga", "2h", 0.5, 0.5, 0.3024], ["Ga", "4i", 0, 0.5, 0.1151]], "relaxed_in": "r²SCAN", "starting_structure": "a calculated one from the Materials Project", "slab": {"atoms": 11, "thickness_A": 11.0, "surface_cell": {"a": 4.21, "b": 4.21, "gamma": 90.0}}}, "values": {"mean_surface_energy_J_per_m2": 1.03, "work_function_eV": [3.52, 4.56], "mean_tensile_surface_stress_averaged_over_directions_N_per_m": 2.0, "outer_atoms_move_out_from_slab_middle_A": [{"Ga": -0.16, "Tb": -0.03}, {"Ga": 0.12}]}, "ground_state": {"method": "r²SCAN", "program": "our DFT code", "energy_above_hull_meV_per_atom": 18, "magnetic_order_without_4f_moments": "none"}, "notes_on_the_results": {"notes": ["Another cut of this face gives 1.2 J/m², as the mean of its two sides."]}, "run_times": {"this_property": ["The learned potential PET-OMat, first guess at the structure, which DFT may not use (11 atoms): 9 s on 4 vCPUs (AMD EPYC).", "The learned potential PET-OMat, screening and relaxations of candidate slabs, 3 runs (at most 112 atoms): from 29 s (1 face) to 6.7 min (12 faces) on 16 vCPUs (AMD EPYC), summing to 8.4 min.", "Our DFT code, r²SCAN relaxation in a fixed cell, 4 runs (cell with vacuum): from 9 s (11 atoms, 81 k-points, 5 steps) to 2.9 min (55 atoms, 21 k-points, 6 steps) on 16 vCPUs, summing to 5.4 min.", "Our DFT code, r²SCAN single point, 5 runs: from 10 s (11 atoms, 1,014 k-points) to 2.1 min (55 atoms, 40 k-points, cell with vacuum) on 16 vCPUs, summing to 4.9 min.", "Our DFT code, r²SCAN single point, 2 runs (11 atoms, 169 k-points, cell with vacuum): 19 s each on 4 vCPUs (AMD EPYC).", "Together these used 5.0 vCPU-hours.", "These runs were for 4 cuts of its faces together."]}}